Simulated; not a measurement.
{"formula": "Cs2VOF5", "space_group": "I4mm", "property": "orbital make-up of the electronic states", "method": {"name": "r²SCAN, with Löwdin's projections of the states", "program": "our DFT code", "known_error": "In our tests on 61 crystals, our DFT code and VASP agreed within 0.05 eV on a centre and 1 point on a share nine times in ten, but another choice of orbitals often changes a share by 10 to 60% of itself, and typically moves a centre by 0.1 eV, or by 0.3 for an early metal's d and 0.7 for a metal's p."}, "notes": ["Our DFT code projects the states on free atoms' orbitals, made orthogonal by Löwdin's method, and our own script averages over energy, so counts and shares are approximate.", "A shell's centre is the mean energy of the middle 80% of its filled states, over all its element's atoms, and its marks are the means around their 10% and 90% points. Its count includes its share of the bonds, so a formally empty shell has one too.", "What a shell has below the lowest energy that is counted, as in the 2s bands of N, O and F, is left out, so its count can be short.", "Energies are from the valence-band top, and states are counted down to −12 eV, or −17 for Cs 5p. A shell may have gaps between its marks, so its centre is a mean and needn't be a level. Weight in a distant band can pull a mark far out, and the centre too.", "The shares of the highest filled and the lowest empty state are means over any states that are degenerate with them. Those within 0.3 eV can differ, since a flatter band nearby can outweigh that state.", "The rest of the states lies in shells that aren't named, such as most elements' outer s, or in no orbital, as between the atoms. Most metals' empty p shells aren't projected on, so their neighbours' counts and shares take in part of that weight.", "The empty d shell of Cs isn't projected on, so the other atoms' shares take in part of that weight.", "These states are calculated without spin–orbit coupling, which would split Cs 5p.", "The remaining notes are on the crystal's structure and ground state.", "In a chromate or an alkali metal's vanadate, the gap in r²SCAN can be too wide, as four were by 15 to 23% in our tests."], "values": {"filled_shells": {"Cs 5p": {"electrons_per_atom": 6.0, "centre_eV": -4.5, "lower_mark_eV": -4.9, "upper_mark_eV": -3.1}, "V 3d": {"electrons_per_atom": 2.7, "centre_eV": -2.98, "lower_mark_eV": -4.0, "upper_mark_eV": -1.3}, "O 2p": {"electrons_per_atom": 4.6, "centre_eV": -1.06, "lower_mark_eV": -3.1, "upper_mark_eV": -0.1}, "F 2p": {"electrons_per_atom": 5.6, "centre_eV": -1.7, "lower_mark_eV": -3.5, "upper_mark_eV": -0.1}}, "shares_within_0.3_eV_of_the_valence_band_top_percent": {"F 2p": 79, "O 2p": 17, "V 3d": 2, "the rest": 3}, "shares_within_0.3_eV_of_the_conduction_band_bottom_percent": {"V 3d": 78, "F 2p": 19, "the rest": 2}, "shares_of_the_highest_filled_state_percent": {"F 2p": 94, "O 2p": 2, "V 3d": 1, "the rest": 3}, "shares_of_the_lowest_empty_state_percent": {"V 3d": 79, "F 2p": 18, "the rest": 4}}, "structure": {"cell": {"a": 6.277, "c": 9.212}, "sites": [["Cs", "4b", 0, 0.5, 0], ["V", "2a", 0, 0, 0.2395], ["O", "2a", 0, 0, 0.0644], ["F", "2a", 0, 0, 0.4539], ["F", "8c", 0.2062, 0.2062, 0.2588]], "relaxed_in": "r²SCAN", "starting_structure": "a calculated one from the Alexandria database"}, "ground_state": {"method": "r²SCAN", "program": "our DFT code", "energy_above_hull_meV_per_atom": 0, "magnetic_order": "none"}, "notes_on_the_results": {"notes": ["The highest energy at which Cs 5p holds most of the states is −4.11 eV, and the next band begins 0.40 eV above that."]}, "run_times": {"this_property": ["Our DFT code, r²SCAN single point with density of states (9 atoms, 6×6×6 k-mesh, 12×12×12 k-mesh for the density of states): 27 s on 16 vCPUs (Intel Xeon)."]}}